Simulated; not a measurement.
{"formula": "LaNiRhGaSn", "space_group": "P4/nmm", "property": "Bader charges", "method": {"name": "r²SCAN, with Bader's analysis of the density", "program": "our DFT code", "known_error": "In our tests on over 100 crystals, our DFT code's and VASP's mean charges of an element differed by 0.01 e in the median, and by about 0.3 e at most, in perchlorates, where our DFT code's match a calculation with all the electrons."}, "notes": ["A Bader charge is not an oxidation state: in a salt it's usually smaller, and in an alloy it also counts how the atoms share the space.", "Our own script averages the atoms' charges, and gives any maximum of the density on a bond between two like atoms of a non-metal or metalloid to those atoms.", "Electrons between the atoms, as in an electride, count as an atom's unless the density has a maximum there.", "The values leave out spin–orbit coupling."], "structure": {"origin_choice": 2, "cell": {"a": 4.471, "c": 9.919}, "sites": [["La", "2c", 0.25, 0.25, 0.2437], ["Ni", "2a", 0.75, 0.25, 0], ["Rh", "2c", 0.25, 0.25, 0.6074], ["Ga", "2b", 0.75, 0.25, 0.5], ["Sn", "2c", 0.25, 0.25, 0.8745]], "relaxed_in": "r²SCAN", "starting_structure": "a calculated one from the Open Quantum Materials Database"}, "values": {"mean_charges_e": {"La": 1.57, "Ni": -0.53, "Rh": -1.11, "Ga": 0.24, "Sn": -0.18}, "mean_basin_volumes_Å3": {"La": 22.1, "Ni": 16.3, "Rh": 22.6, "Ga": 15.4, "Sn": 22.6}}, "ground_state": {"method": "r²SCAN", "program": "our DFT code", "energy_above_hull_meV_per_atom": 51, "magnetic_order": "none"}, "run_times": {"this_property": ["Our DFT code, r²SCAN single point with Bader charges (10 atoms, 432 k-points): 51 s on 4 vCPUs (Intel Xeon)."]}}